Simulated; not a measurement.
{"formula": "TiVC", "space_group": "Pnma", "property": "electric field gradients and quadrupole couplings", "method": {"name": "r²SCAN", "program": "dft", "known_error": "In our tests on 74 crystals, 83 quadrupole couplings of various elements lay typically 10% from the measured ones, and within 25% four times in five, though small ones can be far off."}, "notes": ["The gradients are for atoms at rest. Vzz is the tensor's principal value of largest size. A coupling is the size of eQVzz/h, for the isotope's tabulated quadrupole moment Q (Stone, IAEA, INDC(NDS)-0833, 2021)."], "caution": "Some of these results are doubtful; see the notes after them.", "values": {"sites": {"Ti": {"Vzz_1e21_V_per_m2": -0.89, "asymmetry": 0.7, "isotope": "49Ti", "quadrupole_coupling_size_MHz": 5.3, "highest_NQR_line_MHz": 1.08}, "V": {"Vzz_1e21_V_per_m2": -1.3, "asymmetry": 0.77, "Vzz_axis": "along b", "isotope": "51V", "quadrupole_coupling_size_MHz": 1.63, "highest_NQR_line_MHz": 0.327}, "C": {"Vzz_1e21_V_per_m2": 0.55, "asymmetry": 0.86}}}, "structure": {"cell": {"a": 5.08, "b": 3.019, "c": 9.323}, "sites": [["Ti", "4c", 0.0835, 0.25, 0.1287], ["V", "4c", 0.4193, 0.25, 0.8841], ["C", "4c", 0.2437, 0.25, 0.4972]], "relaxed_in": "r²SCAN", "starting_structure": "a calculated one from the Alexandria database"}, "ground_state": {"method": "r²SCAN", "program": "dft", "energy_above_hull_meV_per_atom": 66, "magnetic_order": "none"}, "notes_on_the_results": {"notes": ["By Löwdin's projections, V's d orbitals hold 3.86 electrons, and dxy + dx²−y² − (dxz + dyz)/2 − dz² is −0.04, with z along the axis of Vzz. These counts move charge from anions to cations, so they compare only between sites with like neighbours, and to about 0.03 electron. A positive imbalance makes Vzz more positive, but uneven p orbitals, which aren't counted, often outweigh it.", "At Ti and C, a coarser mesh of k-points may change the gradient by up to a quarter, or by 0.04 × 10²¹ V/m² where it is small.", "Where the asymmetry is near 1, Vzz's sign and axis say little."]}, "run_times": {"this_property": ["r²SCAN single point with electric field gradients (12 atoms, 1,260 k-points): 12 s on 16 vCPUs (AMD EPYC).", "r²SCAN single point with electric field gradients (12 atoms, 616 k-points): 20 s on 4 vCPUs (AMD EPYC).", "r²SCAN single point (12 atoms, 616 k-points): 26 s on 4 vCPUs (AMD EPYC).", "Together these used 6.3 vCPU-minutes."]}}